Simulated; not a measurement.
{"formula": "ZrTaAl2", "space_group": "Pnma", "property": "Bader charges", "method": {"name": "r²SCAN, with Bader's analysis of the density", "program": "our DFT code", "known_error": "In our tests on over 100 crystals, our DFT code's and VASP's mean charges of an element differed by 0.01 e in the median, and by about 0.3 e at most, in perchlorates, where our DFT code's match a calculation with all the electrons."}, "notes": ["Sites are numbered by element in the order of the structure's list, and are given only where an element's atoms differ by 0.05 e or more.", "A Bader charge is not an oxidation state: in a salt it's usually smaller, and in an alloy it also counts how the atoms share the space.", "Our own script averages the atoms' charges, and gives any maximum of the density on a bond between two like atoms of a non-metal or metalloid to those atoms.", "Electrons between the atoms, as in an electride, count as an atom's unless the density has a maximum there.", "The values leave out spin–orbit coupling."], "structure": {"cell": {"a": 7.341, "b": 3.716, "c": 10.722}, "sites": [["Zr", "4c", 0.2284, 0.25, 0.1988], ["Ta", "4c", 0.4521, 0.25, 0.9073], ["Al", "4c", 0.0707, 0.25, 0.8391], ["Al", "4c", 0.3005, 0.25, 0.4862]], "relaxed_in": "r²SCAN", "starting_structure": "a calculated one from the Alexandria database"}, "values": {"mean_charges_e": {"Zr": 1.21, "Ta": -0.26, "Al": -0.48}, "charges_of_unlike_sites_e": {"Al1": -0.81, "Al2": -0.15}, "mean_basin_volumes_Å3": {"Zr": 16.0, "Ta": 21.4, "Al": 17.9}}, "ground_state": {"method": "r²SCAN", "program": "our DFT code", "energy_above_hull_meV_per_atom": 113, "magnetic_order": "none"}, "run_times": {"this_property": ["Our DFT code, r²SCAN single point with Bader charges (16 atoms, 300 k-points): 30 s on 16 vCPUs (Intel Xeon)."]}}